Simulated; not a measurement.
{"formula": "Ge(SO4)2", "space_group": "R3", "property": "relaxed structure and formation energy", "method": {"name": "r²SCAN", "program": "dft", "known_error": "On oxides and halides in our tests, it missed measured formation enthalpies by 0.07 eV per atom and volumes by 1% on average. Its competing phases and elements may have used any of our builds. Put on one zero, their energies agreed within 0.13 meV per atom in nine of ten, but about one magnetic run in fifty ended in another state."}, "notes": ["A learned potential took the relaxation's first steps, and DFT finished it. No distortion of lower symmetry was looked for, except any that an order of spins or orbitals brings, so the crystal may be unstable against one.", "The hull is built from a list of measured and predicted phases of these elements, in the same method. Most of those were relaxed by a learned potential and then loosely by DFT, which in a few left the potential's cell as it was.", "A label such as Ge1 counts that element's sites, in the structure's order.", "The gap in r²SCAN is typically 20 to 30% too narrow, by our tests."], "structure": {"cell": {"a": 7.937, "c": 21.949}, "sites": [["Ge", "3a", 0, 0, 0], ["Ge", "3a", 0, 0, 0.2032], ["Ge", "3a", 0, 0, 0.4934], ["S", "9b", 0.0089, 0.2853, 0.1001], ["S", "9b", 0.0434, 0.6689, 0.2652], ["O", "9b", 0.03, 0.1953, 0.4372], ["O", "9b", 0.0438, 0.8257, 0.5406], ["O", "9b", 0.0696, 0.2168, 0.1552], ["O", "9b", 0.0796, 0.5247, 0.4298], ["O", "9b", 0.0885, 0.2293, 0.0456], ["O", "9b", 0.1736, 0.7309, 0.9149], ["O", "9b", 0.1884, 0.7701, 0.3095], ["O", "9b", 0.197, 0.7471, 0.6156]], "relaxed_in": "r²SCAN", "before_relaxation": {"source": "a guess, made by putting other elements into another crystal's structure, and relaxing or resizing it with learned potentials", "space_group": "R3", "cell": {"a": 8.027, "c": 21.755}, "sites": [["Ge", "3a", 0, 0, 0], ["Ge", "3a", 0, 0, 0.205], ["Ge", "3a", 0, 0, 0.4943], ["S", "9b", 0.0131, 0.2849, 0.1007], ["S", "9b", 0.0414, 0.6675, 0.2665], ["O", "9b", 0.0238, 0.1916, 0.4375], ["O", "9b", 0.0385, 0.8227, 0.5414], ["O", "9b", 0.0716, 0.2154, 0.1562], ["O", "9b", 0.0751, 0.5179, 0.4302], ["O", "9b", 0.0915, 0.2283, 0.0458], ["O", "9b", 0.1728, 0.7308, 0.9166], ["O", "9b", 0.1811, 0.7629, 0.3127], ["O", "9b", 0.1989, 0.7478, 0.6149]]}}, "values": {"formation_energy_eV_per_atom": -1.361, "energy_above_hull_meV_per_atom": 24, "cohesive_energy_eV_per_atom": 4.32, "band_gap_eV": 3.78, "gap_is_direct": false, "least_direct_gap_eV": 3.8, "density_g_per_cm3": 3.3, "volume_Å3_per_atom": 12.09, "magnetic_order": "none", "dimensions_of_bonding": 3, "is_polar": true, "nearest_neighbours_Å": {"S–O": 1.41, "Ge–O": 1.85}, "neighbours": {"Ge1 and Ge2": "6 O at 1.85 to 1.88 Å [GeO₆ octahedron, angles 86 to 95°]", "Ge3": "6 O (3 at 1.89 and 3 at 1.90 Å) [GeO₆ octahedron, angles 82 to 104°]", "S1 and S2": "4 O at 1.41 to 1.52 Å", "O1, O2, O3, O5, O6 and O8": "1 S at 1.50 to 1.52 Å and 1 Ge at 1.85 to 1.90 Å (S–O–Ge 133 to 147°)", "O4 and O7": "1 S at 1.41 Å"}, "lowest_mixture_of_other_formulas": [{"formula": "SO3", "space_group": "P2_1/c", "share_of_atoms": 0.727, "formation_energy_eV_per_atom": -1.117, "structure_is_from": "the Materials Project"}, {"formula": "GeO2", "space_group": "P4_2/mnm", "share_of_atoms": 0.273, "formation_energy_eV_per_atom": -1.818, "structure_is_from": "the Materials Project"}], "energy_above_that_mixture_meV_per_atom": -53}, "measured": ["Measured on Ge(SO4)2 (phase not stated): density 3.92 g/cm³."], "notes_on_the_results": {"notes": ["Through its 6 O, each Ge shares corners with 6 S. Through its 4 O, each S shares corners with 3 Ge.", "The formation energy is relative to diamond Ge, orthorhombic S₈ and O₂ molecules.", "The crystal lies 24 meV per atom above another structure of this formula, one from our own calculations in space group P-3, whose strongest bonds, judged by their lengths, form layers. That structure has a formation energy of −1.385 eV per atom and 12.5 Å³ per atom, and is listed with 11 atoms in its primitive cell. On its own mesh of k-points, that structure's gap is 4.8 eV in r²SCAN.", "The relaxed crystal is itself among the listed phases, one built by analogy with a form of TiS₂O₈.", "No moments survive from a start with parallel spins.", "The band gap is indirect, from a point near k = (0, 0, 0.57) to Γ. At their nearest, the two edges' k-points lie 0.16 Å⁻¹ apart. The least direct gap lies at Γ. Here k is in the reciprocal axes of the conventional cell."]}, "run_times": {"relaxation_and_ground_state": ["The learned potential PET-MAD, first guess at the structure, which DFT may not use (33 atoms): 23 s on 4 vCPUs (AMD EPYC).", "r²SCAN single point, 2 runs (33 atoms): 12 s (3×3×3 k-mesh, spin-polarised) and 17 s (100 k-points) on 16 vCPUs (AMD EPYC).", "r²SCAN relaxation (33 atoms, 3×3×3 k-mesh, 6 steps): 12 s on 16 vCPUs (AMD EPYC).", "r²SCAN single point with band energies, 2 runs (33 atoms, 3×3×3 k-mesh): 9 s (bands at 13 k-points) and 25 s (bands at 53 k-points) on 16 vCPUs (AMD EPYC).", "Together these used 22 vCPU-minutes."]}}